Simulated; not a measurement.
{"formula": "ZnS", "space_group": "P3m1", "property": "relaxed structure and formation energy", "method": {"name": "r²SCAN", "program": "dft", "known_error": "On compounds other than oxides and halides in our tests, it missed measured formation enthalpies by 0.06 eV per atom and volumes by 1.6% on average. Its competing phases and elements may have used any of our builds. Put on one zero, their energies agreed within 0.13 meV per atom in nine of ten, but about one magnetic run in fifty ended in another state."}, "notes": ["A learned potential took the relaxation's first steps, and DFT finished it. No distortion of lower symmetry was looked for, except any that an order of spins or orbitals brings, so the crystal may be unstable against one.", "The hull is built from a list of measured and predicted phases of these elements, in the same method. Most of those were relaxed by a learned potential and then loosely by DFT, which in a few left the potential's cell as it was.", "A label such as Zn1 counts that element's sites, in the structure's order.", "The formation energy is relative to hcp Zn and orthorhombic S₈.", "The gap in r²SCAN is typically 20 to 30% too narrow, by our tests."], "structure": {"cell": {"a": 3.811, "c": 74.701}, "sites": [["Zn", "1a", 0, 0, 0], ["Zn", "1a", 0, 0, 0.0834], ["Zn", "1a", 0, 0, 0.2084], ["Zn", "1a", 0, 0, 0.3334], ["Zn", "1a", 0, 0, 0.4583], ["Zn", "1a", 0, 0, 0.5833], ["Zn", "1a", 0, 0, 0.7083], ["Zn", "1a", 0, 0, 0.8333], ["Zn", "1b", "1/3", "2/3", 0.0417], ["Zn", "1b", "1/3", "2/3", 0.1667], ["Zn", "1b", "1/3", "2/3", 0.2917], ["Zn", "1b", "1/3", "2/3", 0.4167], ["Zn", "1b", "1/3", "2/3", 0.5417], ["Zn", "1b", "1/3", "2/3", 0.6667], ["Zn", "1b", "1/3", "2/3", 0.7916], ["Zn", "1b", "1/3", "2/3", 0.9167], ["Zn", "1c", "2/3", "1/3", 0.1251], ["Zn", "1c", "2/3", "1/3", 0.25], ["Zn", "1c", "2/3", "1/3", 0.375], ["Zn", "1c", "2/3", "1/3", 0.5], ["Zn", "1c", "2/3", "1/3", 0.625], ["Zn", "1c", "2/3", "1/3", 0.75], ["Zn", "1c", "2/3", "1/3", 0.8749], ["Zn", "1c", "2/3", "1/3", 0.9584], ["S", "1a", 0, 0, 0.0312], ["S", "1a", 0, 0, 0.1146], ["S", "1a", 0, 0, 0.2396], ["S", "1a", 0, 0, 0.3646], ["S", "1a", 0, 0, 0.4896], ["S", "1a", 0, 0, 0.6146], ["S", "1a", 0, 0, 0.7396], ["S", "1a", 0, 0, 0.8645], ["S", "1b", "1/3", "2/3", 0.073], ["S", "1b", "1/3", "2/3", 0.198], ["S", "1b", "1/3", "2/3", 0.3229], ["S", "1b", "1/3", "2/3", 0.4479], ["S", "1b", "1/3", "2/3", 0.5729], ["S", "1b", "1/3", "2/3", 0.6979], ["S", "1b", "1/3", "2/3", 0.8229], ["S", "1b", "1/3", "2/3", 0.9479], ["S", "1c", "2/3", "1/3", 0.1563], ["S", "1c", "2/3", "1/3", 0.2813], ["S", "1c", "2/3", "1/3", 0.4063], ["S", "1c", "2/3", "1/3", 0.5313], ["S", "1c", "2/3", "1/3", 0.6562], ["S", "1c", "2/3", "1/3", 0.7812], ["S", "1c", "2/3", "1/3", 0.9062], ["S", "1c", "2/3", "1/3", 0.9896]], "relaxed_in": "r²SCAN", "before_relaxation": {"source": "a calculated one from the Materials Project", "space_group": "P3m1", "cell": {"a": 3.81, "c": 74.742}, "sites": [["Zn", "1a", 0, 0, 0], ["Zn", "1a", 0, 0, 0.0834], ["Zn", "1a", 0, 0, 0.2084], ["Zn", "1a", 0, 0, 0.3334], ["Zn", "1a", 0, 0, 0.4584], ["Zn", "1a", 0, 0, 0.5834], ["Zn", "1a", 0, 0, 0.7084], ["Zn", "1a", 0, 0, 0.8334], ["Zn", "1b", "1/3", "2/3", 0.0417], ["Zn", "1b", "1/3", "2/3", 0.1667], ["Zn", "1b", "1/3", "2/3", 0.2917], ["Zn", "1b", "1/3", "2/3", 0.4167], ["Zn", "1b", "1/3", "2/3", 0.5417], ["Zn", "1b", "1/3", "2/3", 0.6667], ["Zn", "1b", "1/3", "2/3", 0.7917], ["Zn", "1b", "1/3", "2/3", 0.9167], ["Zn", "1c", "2/3", "1/3", 0.125], ["Zn", "1c", "2/3", "1/3", 0.25], ["Zn", "1c", "2/3", "1/3", 0.375], ["Zn", "1c", "2/3", "1/3", 0.5], ["Zn", "1c", "2/3", "1/3", 0.625], ["Zn", "1c", "2/3", "1/3", 0.75], ["Zn", "1c", "2/3", "1/3", 0.875], ["Zn", "1c", "2/3", "1/3", 0.9584], ["S", "1a", 0, 0, 0.0312], ["S", "1a", 0, 0, 0.1146], ["S", "1a", 0, 0, 0.2396], ["S", "1a", 0, 0, 0.3646], ["S", "1a", 0, 0, 0.4896], ["S", "1a", 0, 0, 0.6146], ["S", "1a", 0, 0, 0.7396], ["S", "1a", 0, 0, 0.8646], ["S", "1b", "1/3", "2/3", 0.0729], ["S", "1b", "1/3", "2/3", 0.1979], ["S", "1b", "1/3", "2/3", 0.3229], ["S", "1b", "1/3", "2/3", 0.4479], ["S", "1b", "1/3", "2/3", 0.5729], ["S", "1b", "1/3", "2/3", 0.6979], ["S", "1b", "1/3", "2/3", 0.8229], ["S", "1b", "1/3", "2/3", 0.9479], ["S", "1c", "2/3", "1/3", 0.1562], ["S", "1c", "2/3", "1/3", 0.2812], ["S", "1c", "2/3", "1/3", 0.4062], ["S", "1c", "2/3", "1/3", 0.5312], ["S", "1c", "2/3", "1/3", 0.6562], ["S", "1c", "2/3", "1/3", 0.7812], ["S", "1c", "2/3", "1/3", 0.9062], ["S", "1c", "2/3", "1/3", 0.9896]]}}, "values": {"formation_energy_eV_per_atom": -0.982, "energy_above_hull_meV_per_atom": 0, "cohesive_energy_eV_per_atom": 3.19, "band_gap_eV": 2.7, "gap_is_direct": true, "least_direct_gap_eV": 2.7, "density_g_per_cm3": 4.13, "volume_Å3_per_atom": 19.57, "magnetic_order": "none", "dimensions_of_bonding": 3, "is_polar": true, "nearest_neighbours_Å": {"Zn–S": 2.33}, "neighbours": {"Zn1, Zn2, Zn3, Zn4, Zn5, Zn6, Zn7, Zn8, Zn9, Zn10, Zn11, Zn12, Zn13, Zn14, Zn15, Zn16, Zn17, Zn18, Zn19, Zn20, Zn21, Zn22, Zn23 and Zn24": "4 S at 2.33 to 2.34 Å [ZnS₄ tetrahedron]", "S1, S2, S3, S4, S5, S6, S7, S8, S9, S10, S11, S12, S13, S14, S15, S16, S17, S18, S19, S20, S21, S22, S23 and S24": "4 Zn at 2.33 to 2.34 Å"}, "shortest_distances_of_other_pairs_Å": {"Zn–Zn": 3.81}, "lowest_mixture_of_other_formulas": [{"formula": "ZnS2", "space_group": "Pa-3", "share_of_atoms": 0.75, "formation_energy_eV_per_atom": -0.51, "structure_is_from": "the Materials Project"}, {"formula": "Zn", "share_of_atoms": 0.25}], "energy_above_that_mixture_meV_per_atom": -599}, "measured": ["Measured on ZnS (β, F-43m): band gap 3.54 eV (300 K).", "Measured on ZnS (β, F-43m): band gap 3.6 eV (0 K).", "Measured on ZnS (phase not stated): band gap 3.6 eV (bulk).", "Measured on ZnS (zinc blende, F-43m): band gap 3.7 eV.", "Measured on ZnS (phase not stated): band gap 3.68 eV (300 K, direct).", "Measured on ZnS (zincblende, F-43m): band gap 3.68 eV (300 K).", "Measured on ZnS (β, F-43m): cohesive energy 3.17 eV per atom (298 K).", "Measured on ZnS (zinc blende, F-43m): cohesive energy 609 kJ/mol.", "Measured on ZnS (phase not stated): cohesive energy 3.16 eV per atom.", "Measured on ZnS (phase not stated): density 4.09 g/cm³ (300 K).", "Measured on ZnS (hexagonal, P63mc): density 4.09 g/cm³.", "Measured on ZnS (α, P63mc): density 3.98 g/cm³ (300 K).", "Measured on ZnS (zincblende, F-43m): formation enthalpy -205 kJ/mol, or -1.06 eV/atom (298 K).", "Measured on ZnS (F-43m): formation enthalpy -206.1 kJ/mol, or -1.068 eV/atom.", "Measured on ZnS (sphalerite, F-43m): formation enthalpy -205.98 kJ/mol (298.15 K).", "Measured on ZnS (8-layer polytype, P63mc): volume 19.71 Å³/atom (diffraction).", "Measured on ZnS (10-layer polytype, P63mc): volume 19.76 Å³/atom (diffraction)."], "notes_on_the_results": {"notes": ["Through its 4 S, each Zn shares corners with 12 Zn (Zn–S–Zn 109 to 110°).", "Another structure of this formula, a measured one (COD 9000107) in space group F-43m, is level with the crystal, and has nearly the same volume.", "No moments survive from a start with parallel spins.", "The band gap is direct, at Γ."]}, "run_times": {"relaxation_and_ground_state": ["The learned potential PET-MAD, first guess at the structure, which DFT may not use (48 atoms): 8 s on 4 vCPUs (AMD EPYC).", "r²SCAN single point, 2 runs (48 atoms): 16 s (36 k-points, spin-polarised) and 44 s (100 k-points) on 16 vCPUs.", "r²SCAN relaxation (48 atoms, 36 k-points, 3 steps): 49 s on 16 vCPUs (Intel Xeon).", "r²SCAN single point with band energies, 2 runs (48 atoms, 36 k-points): 22 s (bands at 28 k-points) and 36 s (bands at 8 k-points) on 16 vCPUs.", "Together these used 45 vCPU-minutes."]}}